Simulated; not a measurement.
{"formula": "Zr6MoIn", "space_group": "R-3", "property": "plasma frequency and Fermi velocity", "method": {"name": "r²SCAN", "program": "The DFT code and BoltzTraP2 26.3.1", "known_error": "In our tests on 28 metals, its plasma frequencies missed the measured ones by 13% in the median and were mostly too high, most of all in the magnets Fe and FeSn, at 1.7 and 2.6 times the measured."}, "notes": ["BoltzTraP2 interpolated the bands from 1650 irreducible k-points. The sums over the Fermi surface are at 300 K, without spin–orbit coupling. The plasma frequency is Drude's, unscreened. All electrons are taken to have one mean free path λ, which isn't calculated. Correlations that make electrons heavier are left out."], "values": {"plasma_frequency_eV": 2.54, "rms_fermi_velocity_1e5_m_per_s": 2.39, "resistivity_times_mean_free_path_1e-16_ohm_m2": 19.6, "lowest_plasma_frequency_eV": 2.3, "highest_plasma_frequency_eV": 2.66, "resistivity_times_mean_free_path_along_best_axis_1e-16_ohm_m2": 18.7, "resistivity_times_mean_free_path_along_worst_axis_1e-16_ohm_m2": 21.9}, "structure": {"cell": {"a": 8.184, "c": 9.086}, "sites": [["Zr", "18f", 0.0176, 0.2404, 0.2244], ["Mo", "3a", 0, 0, 0], ["In", "3b", 0, 0, 0.5]], "relaxed_in": "r²SCAN", "starting_structure": "a calculated one from the Alexandria database"}, "ground_state": {"method": "r²SCAN", "program": "dft", "energy_above_hull_meV_per_atom": 104, "magnetic_order": "none"}, "notes_on_the_results": {"notes": ["The plasma frequency is 2.66 eV in the ab plane and 2.30 along c, with a root mean square of 2.54. On their own k-mesh, these sums have 0.95 states per eV and atom at the Fermi level.", "The resistivity times λ is 18.7 × 10⁻¹⁶ Ω m² in the ab plane and 21.9 along c, with a harmonic mean of 19.6."]}, "run_times": {"this_property": ["r²SCAN single point with band energies (8 atoms, 250 k-points, bands at 78 k-points): 25 s on 4 vCPUs (Intel Xeon).", "r²SCAN single point with band energies, 6 runs (8 atoms, 250 k-points): from 14 s (bands at 222 k-points) to 27 s (bands at 320 k-points) on 16 vCPUs (Intel Xeon), summing to 1.9 min.", "BoltzTraP2, band interpolation and Boltzmann transport, 4 runs (8 atoms, 7 bands): from 3 s (78 irreducible k-points) to 16 s (1,650 irreducible k-points) on 4 vCPUs (AMD EPYC), summing to 25 s.", "Together these used 33 vCPU-minutes."]}}